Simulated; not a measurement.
{"formula": "MgAl2O4", "space_group": "Fd-3m", "property": "the elastic constants, and the bulk, shear and Young's moduli", "method": {"name": "small strains, starting from the crystal as relaxed in rev-vdW-DF2", "program": "VASP 6.6.1", "run_in": "rev-vdW-DF2", "as_run": ["VASP strained the relaxed crystal, in rev-vdW-DF2."], "in_general": "The cell is strained slightly along each independent direction, its atoms are relaxed, and the elastic constants are read from the stresses, in the ground state's own method and magnetic order. The moduli are Hill's means for a dense polycrystal at 0 K. They say how a perfect crystal gives at first, and nothing of when it yields or breaks. Our DFT code, VASP or ABINIT gives the forces and stresses, and our own scripts fit the constants to them. Outside our DFT code they also relax the atoms, and they correct VASP's stress for its cutoff."}, "notes": ["VASP strained the relaxed crystal, in rev-vdW-DF2."], "values": {"bulk_modulus_in_GPa": 187, "shear_modulus_in_GPa": 100, "Young's_modulus_in_GPa": 254}, "structure": {"origin_choice": 2, "cell": {"a": 8.132}, "sites": [["Mg", "8a", 0.125, 0.125, 0.125], ["Al", "16d", 0.5, 0.5, 0.5], ["O", "32e", 0.2635, 0.2635, 0.2635]], "relaxed_in": "rev-vdW-DF2", "starting_structure": "a measured one from the Crystallography Open Database"}, "notes_on_the_results": {"notes": ["Elastic constants in GPa (atoms relaxed under strains of about 1%): C₁₁ = 264, C₁₂ = 149, C₄₄ = 144.", "A polycrystal, by Hill's mean: bulk modulus 187 GPa, shear modulus 99.6 GPa, Young's modulus 254 GPa, Poisson's ratio 0.27."]}, "run_times": {"this_calculation": ["The learned potential PET-OMat, finite-difference Hessian to precondition DFT's relaxation, 3 runs (14 atoms): 7 to 15 s each on 4 vCPUs, summing to 37 s.", "VASP, rev-vdW-DF2 relaxation in a fixed cell for the elastic constants, 3 runs (14 atoms, 5×5×5 k-mesh): from 25 s (1 step) to 2.3 min (3 steps) on 16 vCPUs, summing to 4.8 min.", "Together these used 80 vCPU-minutes."]}}